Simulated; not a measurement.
{"formula": "GdRh3Si2", "space_group": "P6/mmm", "property": "Mössbauer parameters", "of": {"nucleus": "155Gd"}, "method": {"name": "r²SCAN", "program": "dft", "known_error": "In our tests its isomer shifts missed 17 measured ones by 0.02 mm/s on average, of a range of 0.7."}, "notes": ["The parameters are for atoms at rest. Velocities are for the γ ray of 86.5 keV. The coupling is eQVzz, for the ground level's tabulated quadrupole moment Q of +1270 mb (Stone, IAEA, INDC(NDS)-0833, 2021).", "The isomer shift is against a source in SmPd₃, from the density at the nucleus by a straight line that is fitted to the measured shifts of 17 sites. Thirteen of those sites are in closely related silicides, and none is in an oxide. In our tests on three metals, Vzz was 0.4 to 1.6 times the measured one.", "Spin–orbit coupling is left out, which can move the gradients at and beside Gd. In our tests it moved some heavy elements' by next to nothing, and Bi's in Bi₂Se₃ by over half.", "The gradients are those of the magnetic state, whose order, uneven filling of the orbitals or slight distortion can give a site a gradient or an asymmetry that the structure's symmetry forbids.", "The remaining notes are on the crystal's structure and ground state.", "A real form can lie above another if it is made at high pressure or temperature. DFT can also misrank two forms, as r²SCAN puts rutile above anatase, and hcp Co above bcc.", "r²SCAN can choose the wrong magnetic order in a metal."], "structure": {"cell": {"a": 5.518, "c": 3.639}, "sites": [["Gd", "1a", 0, 0, 0], ["Rh", "3g", 0.5, 0, 0.5], ["Si", "2c", "1/3", "2/3", 0]], "relaxed_in": "r²SCAN", "starting_structure": "a calculated one from the Materials Project"}, "values": {"sites": {"Gd": {"isomer_shift_mm_per_s": 0.45, "quadrupole_coupling_mm_per_s": 3.51, "Vzz_1e21_V_per_m2": 7.98, "asymmetry": 0, "Vzz_axis": "along c"}}}, "ground_state": {"method": "r²SCAN", "program": "dft", "energy_above_hull_meV_per_atom": 51, "magnetic_order": "ferromagnetic"}, "notes_on_the_results": {"notes": ["No hyperfine field is given, since in our tests at Eu and Gd its contact part was 3 to 8 times the whole measured field.", "The remaining notes are on the crystal's structure and ground state.", "The crystal lies 51 meV per atom above another structure of this formula, one built by analogy with a form of CeRh₃Si₂, in space group Imma."]}, "run_times": {"this_property": ["r²SCAN single point with electric field gradients, 2 runs (6 atoms, spin-polarised): 38 s (2,592 k-points) and 55 s (4,950 k-points) on 16 vCPUs (AMD EPYC)."]}}